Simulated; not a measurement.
{"formula": "TiCoGe", "space_group": "P-62m", "property": "electric field gradients and quadrupole couplings", "method": {"name": "r²SCAN", "program": "dft", "known_error": "In our tests on 74 crystals, none a known magnet or with a U, 83 quadrupole couplings lay typically 10% from the measured ones, but small ones can be far off, and in four salts with nearly degenerate d orbitals Fe's Mössbauer splittings were mostly 1.6 to 3 times too large."}, "notes": ["The gradients are for atoms at rest. Vzz is the tensor's principal value of largest size. A coupling is the size of eQVzz/h, for the isotope's tabulated quadrupole moment Q (Stone, IAEA, INDC(NDS)-0833, 2021). A site's number counts its element's sites in the structure's order.", "The gradients are those of the magnetic state, whose order, uneven filling of the orbitals or slight distortion can give a site a gradient or an asymmetry that the structure's symmetry forbids. Where it makes a site's atoms differ, the largest is given. An NQR line leaves out the hyperfine field of that order, which would split it.", "The remaining notes are on the crystal's structure and ground state.", "r²SCAN can give a metal moments that are too large, or that the real one lacks, and can choose the wrong order."], "caution": "Some of these results are doubtful; see the notes after them.", "values": {"sites": {"Ti": {"Vzz_1e21_V_per_m2": -0.5, "asymmetry": 0.68, "isotope": "49Ti", "quadrupole_coupling_size_MHz": 2.97, "highest_NQR_line_MHz": 0.605}, "Co": {"Vzz_1e21_V_per_m2": -0.91, "asymmetry": 0.43, "Vzz_axis": "at right angles to c", "isotope": "59Co", "quadrupole_coupling_size_MHz": 9.29, "highest_NQR_line_MHz": 1.95}, "Ge1": {"Vzz_1e21_V_per_m2": -4.72, "asymmetry": 0.0, "isotope": "73Ge", "quadrupole_coupling_size_MHz": 22.4, "highest_NQR_line_MHz": 3.73}, "Ge2": {"Vzz_1e21_V_per_m2": -0.86, "asymmetry": 0.0, "isotope": "73Ge", "quadrupole_coupling_size_MHz": 4.09, "highest_NQR_line_MHz": 0.681}}}, "structure": {"cell": {"a": 6.263, "c": 3.618}, "sites": [["Ti", "3f", 0.4211, 0, 0], ["Co", "3g", 0.7522, 0, 0.5], ["Ge", "1a", 0, 0, 0], ["Ge", "2d", "1/3", "2/3", 0.5]], "relaxed_in": "r²SCAN", "starting_structure": "a calculated one from the Materials Project"}, "ground_state": {"method": "r²SCAN", "program": "dft", "energy_above_hull_meV_per_atom": 0, "magnetic_order": "antiferromagnetic"}, "notes_on_the_results": {"notes": ["By Löwdin's projections, Co's d orbitals hold 7.89 electrons, and dxy + dx²−y² − (dxz + dyz)/2 − dz² is −0.02, with z along the axis of Vzz. These counts move charge from anions to cations, so they compare only between sites with like neighbours, and to about 0.03 electron. A positive imbalance makes Vzz more positive, but uneven p orbitals, which aren't counted, often outweigh it.", "At Ti, Ge1 and Ge2, a coarser mesh of k-points may change the gradient by up to a quarter, or by 0.04 × 10²¹ V/m² where it is small."]}, "run_times": {"this_property": ["r²SCAN single point with electric field gradients, 2 runs (18 atoms, spin-polarised): 54 s (448 k-points) and 77 s (900 k-points) on 16 vCPUs (AMD EPYC).", "r²SCAN single point (18 atoms, 448 k-points, spin-polarised): 62 s on 16 vCPUs (AMD EPYC).", "Together these used 51 vCPU-minutes."]}}